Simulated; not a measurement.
{"formula": "CsBi2", "space_group": "Fd-3m", "property": "cell", "units": {"volume": "Å³ per atom", "a": "Å"}, "notes": ["A calculated cell leaves out zero-point and thermal expansion, unless its method names them.", "The starting structure is a calculated one from the Materials Project, with 6 atoms in the primitive cell.", "A method without structure_from relaxed the crystal itself. Its time sums all of its runs on this crystal, with any search of magnetic orders. A method with structure_from starts from that ground state, whose runs its time leaves out, and so does one with relaxed_again_from, which then relaxes the crystal by its own method. Runs on elements and free atoms, which many crystals share, are mostly left out too. Machines differ, so like runs' times can differ severalfold. K-points are counted before symmetry."], "calculated": {"the local density approximation": [{"method": "LDA", "program": "our DFT code", "values": {"volume": 35.85, "a": 9.511}, "vCPU_hours": 0.04, "longest_run": "Our DFT code, LDA relaxation (6 atoms, 6×6×6 k-mesh, 5 steps): 6 s on 4 vCPUs (AMD EPYC)"}], "GGAs": [{"method": "AM05", "program": "VASP 6.6.1", "values": {"volume": 37.47, "a": 9.652}}, {"method": "BLYP", "program": "our DFT code", "values": {"volume": 43.5, "a": 10.144}, "vCPU_hours": 0.082, "longest_run": "Our DFT code, BLYP single point (12 atoms, 64 k-points, spin-polarised, light settings): 11 s on 4 vCPUs (AMD EPYC)"}, {"method": "PBE", "program": "our DFT code", "values": {"volume": 39.87, "a": 9.854}, "vCPU_hours": 0.074, "longest_run": "Our DFT code, PBE single point (12 atoms, 64 k-points, spin-polarised, light settings): 10 s on 4 vCPUs (AMD EPYC)"}, {"method": "PBEsol", "program": "our DFT code", "values": {"volume": 37.16, "a": 9.626}, "vCPU_hours": 0.039, "longest_run": "Our DFT code, PBEsol relaxation (6 atoms, 6×6×6 k-mesh, 5 steps): 7 s on 4 vCPUs (AMD EPYC)"}, {"method": "revPBE", "program": "our DFT code", "values": {"volume": 41.34, "a": 9.973}, "vCPU_hours": 0.076, "longest_run": "Our DFT code, revPBE single point (12 atoms, 64 k-points, spin-polarised, light settings): 9 s on 4 vCPUs (AMD EPYC)"}, {"method": "RPBE", "program": "our DFT code", "values": {"volume": 41.89, "a": 10.018}, "vCPU_hours": 0.076, "longest_run": "Our DFT code, RPBE single point (12 atoms, 64 k-points, spin-polarised, light settings): 9 s on 4 vCPUs (AMD EPYC)"}], "GGAs with dispersion forces": [{"method": "BEEF-vdW", "program": "VASP 6.6.1", "values": {"volume": 41.06, "a": 9.951}}, {"method": "optB86b-vdW", "program": "VASP 6.6.1", "values": {"volume": 37.82, "a": 9.683}}, {"method": "optB88-vdW", "program": "VASP 6.6.1", "values": {"volume": 38.73, "a": 9.76}}, {"method": "PBE+D3", "program": "our DFT code", "values": {"volume": 37.77, "a": 9.678}, "vCPU_hours": 0.078, "longest_run": "Our DFT code, PBE+D3 single point (12 atoms, 108 k-points, spin-polarised, light settings): 11 s on 4 vCPUs (AMD EPYC)"}, {"method": "rev-vdW-DF2", "program": "VASP 6.6.1", "values": {"volume": 38.13, "a": 9.709}}, {"method": "revPBE+D3", "program": "our DFT code", "values": {"volume": 37.55, "a": 9.659}, "vCPU_hours": 0.083, "longest_run": "Our DFT code, revPBE+D3 single point (12 atoms, 108 k-points, spin-polarised, light settings): 15 s on 4 vCPUs (AMD EPYC)"}, {"method": "rVV10", "program": "VASP 6.6.1", "values": {"volume": 39.64, "a": 9.835}}, {"method": "vdW-DF-cx", "program": "VASP 6.6.1", "values": {"volume": 37.1, "a": 9.621}}, {"method": "vdW-DF2", "program": "VASP 6.6.1", "values": {"volume": 43.58, "a": 10.151}}, {"method": "vdW-DF3-opt2", "program": "VASP 6.6.1", "values": {"volume": 37.88, "a": 9.687}}], "meta-GGAs": [{"method": "LAK", "program": "VASP 6.6.1", "values": {"volume": 41.94, "a": 10.022}}, {"method": "MS2", "program": "VASP 6.6.1", "values": {"volume": 37.29, "a": 9.636}}, {"method": "revTPSS", "program": "VASP 6.6.1", "values": {"volume": 37.6, "a": 9.664}}, {"method": "r²SCAN", "program": "our DFT code", "values": {"volume": 39.04, "a": 9.785}, "vCPU_hours": 0.13, "longest_run": "Our DFT code, r²SCAN single point (12 atoms, 108 k-points, spin-polarised, light settings): 20 s on 4 vCPUs (AMD EPYC)"}, {"method": "r²SCAN", "program": "VASP 6.6.1", "values": {"volume": 38.66, "a": 9.754}}, {"method": "r²SCAN+D3", "program": "our DFT code", "values": {"volume": 38.0, "a": 9.698}, "vCPU_hours": 0.12, "longest_run": "Our DFT code, r²SCAN+D3 single point (12 atoms, 108 k-points, spin-polarised, light settings): 19 s on 4 vCPUs (AMD EPYC)"}, {"method": "r²SCAN+D4", "program": "our DFT code", "values": {"volume": 38.51, "a": 9.741}, "vCPU_hours": 0.12, "longest_run": "Our DFT code, r²SCAN+D4 single point (12 atoms, 108 k-points, spin-polarised, light settings): 20 s on 4 vCPUs (AMD EPYC)"}, {"method": "r²SCAN+rVV10", "program": "our DFT code", "values": {"volume": 37.89, "a": 9.688}, "vCPU_hours": 0.35, "longest_run": "Our DFT code, r²SCAN+rVV10 relaxation (6 atoms, 6×6×6 k-mesh, spin-polarised, 5 steps): 17 s on 16 vCPUs (Intel Xeon)"}, {"method": "SCAN", "program": "VASP 6.6.1", "values": {"volume": 37.88, "a": 9.688}}], "hybrid functionals": [{"method": "B3LYP", "program": "our DFT code", "values": {"volume": 41.81, "a": 10.012}, "vCPU_hours": 0.67, "longest_run": "Our DFT code, B3LYP relaxation (6 atoms, 4×4×4 k-mesh, 5 steps): 2.1 min on 16 vCPUs (AMD EPYC)"}, {"method": "HSE06", "program": "our DFT code", "values": {"volume": 38.72, "a": 9.758}, "vCPU_hours": 0.56, "longest_run": "Our DFT code, HSE06 relaxation (6 atoms, 4×4×4 k-mesh, 4 steps): 96 s on 16 vCPUs (Intel Xeon)"}, {"method": "HSE06+D3", "program": "our DFT code", "values": {"volume": 35.73, "a": 9.501}, "vCPU_hours": 0.54, "longest_run": "Our DFT code, HSE06+D3 relaxation (6 atoms, 4×4×4 k-mesh, 4 steps): 48 s on 16 vCPUs (AMD EPYC)"}, {"method": "HSEsol", "program": "our DFT code", "values": {"volume": 37.06, "a": 9.617}, "vCPU_hours": 0.39, "longest_run": "Our DFT code, HSEsol relaxation (6 atoms, 4×4×4 k-mesh, 4 steps): 61 s on 16 vCPUs (AMD EPYC)"}, {"method": "PBE0", "program": "our DFT code", "values": {"volume": 38.83, "a": 9.768}, "vCPU_hours": 0.42, "longest_run": "Our DFT code, PBE0 relaxation (6 atoms, 4×4×4 k-mesh, 3 steps): 69 s on 16 vCPUs (AMD EPYC)"}, {"method": "r²SCAN0", "program": "our DFT code", "values": {"volume": 38.54, "a": 9.743}, "vCPU_hours": 0.57, "longest_run": "Our DFT code, r²SCAN0 relaxation (6 atoms, 4×4×4 k-mesh, 4 steps): 1.7 min on 16 vCPUs (AMD EPYC)"}, {"method": "r²SCANh", "program": "our DFT code", "values": {"volume": 38.91, "a": 9.774}, "vCPU_hours": 0.35, "longest_run": "Our DFT code, r²SCANh relaxation (6 atoms, 4×4×4 k-mesh, 3 steps): 53 s on 16 vCPUs (AMD EPYC)"}]}, "without_a_value": [{"methods": ["OFR2 in VASP"], "why": "Our set-up doesn't run it."}]}